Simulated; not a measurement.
{"pair": "Fe–Kr", "atomic_numbers": [26, 36], "series": ["Short-range repulsion between Fe and another atom", "Short-range repulsion between Kr and another atom"], "about": "The energy of two neutral atoms as they're pushed together, over that of the separate atoms in the same method. It sets how an ion scatters and slows in plasma etching, sputtering and implantation. Each value is that of the lowest electronic state found with the nuclei at rest. A real collision can be too fast to stay in that state, and can eject electrons, and in a solid the neighbours change the last few eV.", "method": "All-electron calculations in PySCF, spin-unrestricted, with scalar relativity (spin-free X2C), Gaussian nuclei, density fitting and no spin–orbit coupling. The basis is Dyall's uncontracted all-electron triple-zeta one, to which we added even-tempered diffuse functions, and d and f functions in its gaps. It has no counterpoise correction. Of the functionals, r²SCAN is the main one, and only ωB97M-V has a term for dispersion.", "search": "At each distance r²SCAN searched the spins and the numbers of filled σ, π, δ and φ orbitals, in the like double-zeta basis, with real orbitals and the symmetry C2v. It moved one electron at a time, tried the neighbouring distances' configurations and orbitals, and tried opposite spins on the two atoms. The other methods ranked up to twelve of its configurations within 2 eV of its lowest, in that basis. Its own lowest few and each of theirs were then run in the triple-zeta basis, where each method gives its lowest. They all start from r²SCAN's orbitals, so they can miss a state that it puts higher or lacks, as where Hartree–Fock would part the two spins further, or slide into another of the same symmetry. No solution's stability was tested, so one may be a saddle point, and too high. For each free atom, up to eight within 2 eV were run in every method. A d-block atom was also run from every high-spin filling of its s and d orbitals, and of their hybrids. Under about 100 eV, Hartree–Fock then made a like search of its own for the pair, and gives the lower of its two results. MP2 and CCSD(T) weren't run on that search's states.", "correlated_methods": "CCSD(T) is unrestricted MP2 in the triple-zeta basis, plus the difference between CCSD(T) and MP2 in the double-zeta one, without its highest empty orbitals. For the pair it's the lowest over the configurations that are lowest in r²SCAN, ωB97M-V or MP2. A run with an amplitude over 0.6 has broken down, and isn't counted, for the pair or for an atom. CCSD(T) also needs the same Hartree–Fock determinant in both bases. So under 100 eV it isn't given where a jump in the difference between their MP2 correlation energies suggests otherwise, as at about 0.2% of points. MP2 and CCSD(T) correlate the outer 34 of the 62 electrons, and are given only at distances where a gap still lies between those and the rest. In MP2 tests of four heavy pairs that freeze shallow shells, that raised the repulsion by up to 4% at 20 to 110 eV, and by up to 16% at a few eV.", "formulas": "ZBL, Kr–C and Molière aren't calculations of this pair. They're the general screened Coulomb formulas that simulators of sputtering and implantation use, with the last two on Firsov's screening length, as in SDTrimSP's manual (Mutzke et al., report IPP 2019-02).", "numerical_checks": "A sample of 89 pairs was searched again, about twice as widely. Atoms with open d shells are the hardest to search, and there is one such atom in 39 of those pairs, and two in 14. Of the sample's 1845 distances, the second search was over 0.05 eV lower at 5 (at worst by 0.08 eV, for Mg–La at 2.2 Å, or 4% of its energy of 2.11 eV), and the first at 4 (at worst by 0.12 eV, for Br–Zr at 2 Å, or 7.1% of its energy of -1.67 eV). At 24 test geometries of 12 pairs, a much finer grid, exact integrals on the same density, and dropping fewer nearly dependent functions each moved r²SCAN's repulsion by at most 0.004 eV, and at most 0.7%.", "lab_check": "This sort of pair hasn't been checked against measurements, which we have only for pairs of noble gases. Pairs of noble gases missed our check against 26 curves of 14 pairs, which were fitted to the scattering of fast beams between 1954 and 1974, and mostly come from one review (Leonas, Sov. Phys. Usp. 15, 266 (1973)). At the middles of those curves, from 0.4 to 78 eV, r²SCAN's closest approach is off by a mean 5.4% (the mark was 5%, the signed mean is +3.7% and the worst 13%), CCSD(T)'s by 5.4% and the ZBL formula's by 9.7%. In its changes between pairs, of a mean 0.61 Å, r²SCAN is off by 21% (the mark was a third), with the right sign in 219 of the 222 over 0.1 Å.", "doubts": ["Some of these results are doubtful; see the notes after them."], "free_atoms_in_r²SCAN": {"Fe": {"spin": 4, "highest_filled_level_eV": -4.53}, "Kr": {"spin": 0, "highest_filled_level_eV": -9.65}}, "energies_eV": [{"distance_Å": 0.25, "r²SCAN": 9663.8, "LDA": 9641.5, "PBE0": 9658.4, "ωB97M-V": 9663.6, "Hartree–Fock": 9672.3, "ZBL": 9838.0, "Kr–C": 9741.9, "Molière": 9733.5}, {"distance_Å": 0.3, "r²SCAN": 6379.9, "LDA": 6361.2, "PBE0": 6375.5, "ωB97M-V": 6380.1, "Hartree–Fock": 6387.7, "ZBL": 6383.4, "Kr–C": 6370.2, "Molière": 6585.8}, {"distance_Å": 0.35, "r²SCAN": 4281.2, "LDA": 4266.9, "PBE0": 4277.9, "ωB97M-V": 4281.7, "Hartree–Fock": 4286.9, "MP2": 4283.7, "CCSD(T)": 4284.0, "ZBL": 4323.0, "Kr–C": 4337.3, "Molière": 4663.7}, {"distance_Å": 0.4, "r²SCAN": 2922.8, "LDA": 2911.8, "PBE0": 2920.6, "ωB97M-V": 2923.9, "Hartree–Fock": 2926.6, "MP2": 2924.0, "CCSD(T)": 2924.4, "ZBL": 3027.2, "Kr–C": 3045.7, "Molière": 3410.4}, {"distance_Å": 0.45, "r²SCAN": 2074.6, "LDA": 2065.9, "PBE0": 2073.2, "ωB97M-V": 2076.0, "Hartree–Fock": 2077.9, "MP2": 2075.4, "CCSD(T)": 2076.0, "ZBL": 2177.5, "Kr–C": 2192.3, "Molière": 2552.5}, {"distance_Å": 0.5, "r²SCAN": 1522.9, "LDA": 1514.2, "PBE0": 1522.3, "ωB97M-V": 1524.4, "Hartree–Fock": 1529.6, "MP2": 1522.9, "CCSD(T)": 1524.7, "ZBL": 1601.2, "Kr–C": 1610.7, "Molière": 1943.4}, {"distance_Å": 0.6, "r²SCAN": 858.9, "LDA": 851.6, "PBE0": 858.6, "ωB97M-V": 860.2, "Hartree–Fock": 866.8, "MP2": 857.9, "CCSD(T)": 860.2, "ZBL": 911.8, "Kr–C": 913.6, "Molière": 1168.2}, {"distance_Å": 0.7, "r²SCAN": 505.4, "LDA": 500.0, "PBE0": 505.3, "ωB97M-V": 506.4, "Hartree–Fock": 511.8, "MP2": 504.6, "CCSD(T)": 506.4, "ZBL": 547.1, "Kr–C": 545.7, "Molière": 725.8}, {"distance_Å": 0.8, "r²SCAN": 300.9, "LDA": 296.4, "PBE0": 301.2, "ωB97M-V": 302.0, "Hartree–Fock": 307.8, "MP2": 300.1, "CCSD(T)": 301.9, "ZBL": 341.2, "Kr–C": 338.9, "Molière": 461.3}, {"distance_Å": 0.9, "r²SCAN": 180.2, "LDA": 176.0, "PBE0": 180.7, "ωB97M-V": 181.3, "Hartree–Fock": 188.2, "MP2": 177.9, "CCSD(T)": 181.0, "ZBL": 219.3, "Kr–C": 216.7, "Molière": 298.0}, {"distance_Å": 1.0, "r²SCAN": 113.0, "LDA": 109.2, "PBE0": 113.5, "ωB97M-V": 114.3, "Hartree–Fock": 121.0, "MP2": 109.9, "CCSD(T)": 114.0, "ZBL": 144.4, "Kr–C": 141.8, "Molière": 195.0}, {"distance_Å": 1.1, "r²SCAN": 71.96, "LDA": 68.67, "PBE0": 72.52, "ωB97M-V": 73.22, "Hartree–Fock": 79.19, "MP2": 70.69, "CCSD(T)": 73.07, "ZBL": 97.14, "Kr–C": 94.35, "Molière": 128.9}, {"distance_Å": 1.2, "r²SCAN": 46.94, "LDA": 43.94, "PBE0": 47.46, "ωB97M-V": 47.98, "Hartree–Fock": 53.57, "MP2": 45.67, "CCSD(T)": 48.01, "ZBL": 66.55, "Kr–C": 63.64, "Molière": 85.91}, {"distance_Å": 1.3, "r²SCAN": 30.83, "LDA": 28.37, "PBE0": 31.32, "ωB97M-V": 31.76, "Hartree–Fock": 37.32, "MP2": 29.76, "CCSD(T)": 31.91, "ZBL": 46.35, "Kr–C": 43.38, "Molière": 57.66}, {"distance_Å": 1.4, "r²SCAN": 20.37, "LDA": 18.14, "PBE0": 20.88, "ωB97M-V": 21.24, "Hartree–Fock": 25.95, "MP2": 19.24, "CCSD(T)": 21.42, "ZBL": 32.78, "Kr–C": 29.82, "Molière": 38.94}, {"distance_Å": 1.5, "r²SCAN": 13.55, "LDA": 11.53, "PBE0": 14.05, "ωB97M-V": 14.33, "Hartree–Fock": 18.29, "MP2": 13.0, "CCSD(T)": 14.68, "ZBL": 23.51, "Kr–C": 20.64, "Molière": 26.43}, {"distance_Å": 1.6, "r²SCAN": 9.105, "LDA": 7.279, "PBE0": 9.597, "ωB97M-V": 9.808, "Hartree–Fock": 13.09, "MP2": 8.492, "CCSD(T)": 9.973, "ZBL": 17.08, "Kr–C": 14.37, "Molière": 18.01}, {"distance_Å": 1.8, "r²SCAN": 4.123, "LDA": 2.851, "PBE0": 4.505, "ωB97M-V": 4.76, "Hartree–Fock": 7.104, "MP2": 4.248, "CCSD(T)": 4.93, "ZBL": 9.331, "Kr–C": 7.054, "Molière": 8.467}, {"distance_Å": 2.0, "r²SCAN": 1.797, "LDA": 1.168, "PBE0": 2.156, "ωB97M-V": 2.354, "Hartree–Fock": 4.032, "MP2": 2.292, "CCSD(T)": 2.56, "ZBL": 5.301, "Kr–C": 3.513, "Molière": 4.029}, {"distance_Å": 2.2, "r²SCAN": 0.805, "LDA": 0.345, "PBE0": 1.14, "ωB97M-V": 1.309, "Hartree–Fock": 2.437, "MP2": 1.296, "CCSD(T)": 1.485, "ZBL": 3.109, "Kr–C": 1.768, "Molière": 1.937}, {"distance_Å": 2.4, "r²SCAN": 0.379, "LDA": 0.036, "PBE0": 0.682, "ωB97M-V": 0.831, "Hartree–Fock": 1.556, "MP2": 0.899, "CCSD(T)": 0.951, "ZBL": 1.869, "Kr–C": 0.898, "Molière": 0.939}, {"distance_Å": 2.6, "r²SCAN": 0.187, "LDA": -0.073, "PBE0": 0.445, "ωB97M-V": 0.546, "Hartree–Fock": 1.031, "MP2": 0.464, "CCSD(T)": 0.634, "ZBL": 1.146, "Kr–C": 0.459, "Molière": 0.458}, {"distance_Å": 2.8, "r²SCAN": 0.095, "LDA": -0.105, "PBE0": 0.298, "ωB97M-V": 0.344, "Hartree–Fock": 0.696, "MP2": 0.378, "CCSD(T)": 0.418, "ZBL": 0.713, "Kr–C": 0.236, "Molière": 0.225}, {"distance_Å": 3.0, "r²SCAN": 0.046, "LDA": -0.107, "PBE0": 0.195, "ωB97M-V": 0.203, "Hartree–Fock": 0.471, "MP2": 0.213, "CCSD(T)": 0.255, "ZBL": 0.449, "Kr–C": 0.122, "Molière": 0.111}], "closest_approach": {"about": "The turning point of a head-on collision with that energy in the centre-of-mass frame, by interpolating each method's energies.", "values": [{"energy_eV": 1, "distance_Å": {"r²SCAN": 2.145, "LDA": 2.03, "PBE0": 2.247, "ωB97M-V": 2.315, "Hartree–Fock": 2.615, "MP2": 2.348, "CCSD(T)": 2.376, "ZBL": 2.657, "Kr–C": 2.368, "Molière": 2.382}, "formulas'_errors_in_%_of_r²SCAN's_distance": {"ZBL": 23.9, "Kr–C": 10.4, "Molière": 11.1}, "of_the_methods_but_Hartree–Fock": {"spread_in_%_of_r²SCAN's_distance": 16.2, "against_ZBL": "all stop the atoms closer together"}}, {"energy_eV": 3, "distance_Å": {"r²SCAN": 1.877, "LDA": 1.789, "PBE0": 1.908, "ωB97M-V": 1.928, "Hartree–Fock": 2.115, "MP2": 1.91, "CCSD(T)": 1.949, "ZBL": 2.214, "Kr–C": 2.046, "Molière": 2.08}, "formulas'_errors_in_%_of_r²SCAN's_distance": {"ZBL": 17.9, "Kr–C": 9.0, "Molière": 10.8}, "of_the_methods_but_Hartree–Fock": {"spread_in_%_of_r²SCAN's_distance": 8.5, "against_ZBL": "all stop the atoms closer together"}}, {"energy_eV": 10, "distance_Å": {"r²SCAN": 1.576, "LDA": 1.531, "PBE0": 1.589, "ωB97M-V": 1.595, "Hartree–Fock": 1.686, "MP2": 1.561, "CCSD(T)": 1.599, "ZBL": 1.776, "Kr–C": 1.701, "Molière": 1.756}, "formulas'_errors_in_%_of_r²SCAN's_distance": {"ZBL": 12.7, "Kr–C": 7.9, "Molière": 11.4}, "of_the_methods_but_Hartree–Fock": {"spread_in_%_of_r²SCAN's_distance": 4.3, "against_ZBL": "all stop the atoms closer together"}}, {"energy_eV": 30, "distance_Å": {"r²SCAN": 1.307, "LDA": 1.287, "PBE0": 1.311, "ωB97M-V": 1.314, "Hartree–Fock": 1.36, "MP2": 1.298, "CCSD(T)": 1.315, "ZBL": 1.426, "Kr–C": 1.398, "Molière": 1.467}, "formulas'_errors_in_%_of_r²SCAN's_distance": {"ZBL": 9.2, "Kr–C": 7.0, "Molière": 12.3}, "of_the_methods_but_Hartree–Fock": {"spread_in_%_of_r²SCAN's_distance": 2.1, "against_ZBL": "all stop the atoms closer together"}}, {"energy_eV": 100, "distance_Å": {"r²SCAN": 1.027, "LDA": 1.019, "PBE0": 1.028, "ωB97M-V": 1.03, "Hartree–Fock": 1.044, "MP2": 1.021, "CCSD(T)": 1.029, "ZBL": 1.093, "Kr–C": 1.085, "Molière": 1.162}, "formulas'_errors_in_%_of_r²SCAN's_distance": {"ZBL": 6.4, "Kr–C": 5.7, "Molière": 13.2}, "of_the_methods_but_Hartree–Fock": {"spread_in_%_of_r²SCAN's_distance": 1.0, "against_ZBL": "all stop the atoms closer together"}}, {"energy_eV": 300, "distance_Å": {"r²SCAN": 0.801, "LDA": 0.798, "PBE0": 0.801, "ωB97M-V": 0.801, "Hartree–Fock": 0.805, "MP2": 0.8, "CCSD(T)": 0.801, "ZBL": 0.828, "Kr–C": 0.827, "Molière": 0.898}, "formulas'_errors_in_%_of_r²SCAN's_distance": {"ZBL": 3.5, "Kr–C": 3.3, "Molière": 12.2}, "of_the_methods_but_Hartree–Fock": {"spread_in_%_of_r²SCAN's_distance": 0.5, "against_ZBL": "all stop the atoms closer together"}}, {"energy_eV": 1000, "distance_Å": {"r²SCAN": 0.573, "LDA": 0.571, "PBE0": 0.572, "ωB97M-V": 0.573, "Hartree–Fock": 0.574, "MP2": 0.572, "CCSD(T)": 0.573, "ZBL": 0.583, "Kr–C": 0.583, "Molière": 0.632}, "formulas'_errors_in_%_of_r²SCAN's_distance": {"ZBL": 1.8, "Kr–C": 1.9, "Molière": 10.4}, "of_the_methods_but_Hartree–Fock": {"spread_in_%_of_r²SCAN's_distance": 0.3, "against_ZBL": "all stop the atoms closer together"}}, {"energy_eV": 3000, "distance_Å": {"r²SCAN": 0.3964, "LDA": 0.3959, "PBE0": 0.3963, "ωB97M-V": 0.3965, "Hartree–Fock": 0.3966, "MP2": 0.3965, "CCSD(T)": 0.3965, "ZBL": 0.4013, "Kr–C": 0.4022, "Molière": 0.4217}, "formulas'_errors_in_%_of_r²SCAN's_distance": {"ZBL": 1.2, "Kr–C": 1.5, "Molière": 6.4}, "of_the_methods_but_Hartree–Fock": {"spread_in_%_of_r²SCAN's_distance": 0.1, "against_ZBL": "all stop the atoms closer together"}}]}, "momentum_transfer_cross_section": {"about": "The classical scattering integral of 1 − cos θ over the impact area, at that energy in the centre-of-mass frame, by our own quadrature. A calculated curve counts only where it's positive, so the pair's attraction is left out. The nuclear stopping is the energy that the moving atom loses to one at rest, integrated over the impact area, and so is that area times half its loss in a head-on collision. It's for the elements' mean masses, and leaves out electronic stopping.", "values": [{"energy_eV": 100, "area_Å²": {"r²SCAN": 3.84, "LDA": 3.77, "PBE0": 3.85, "ωB97M-V": 3.86, "Hartree–Fock": 4.01, "MP2": 3.79, "CCSD(T)": 3.86, "ZBL": 4.41, "Kr–C": 4.34, "Molière": 4.9}, "formulas'_errors_in_%_of_r²SCAN's_area": {"ZBL": 14.9, "Kr–C": 12.9, "Molière": 27.6}, "nuclear_stopping": {"Fe on Kr": {"energy_in_the_laboratory_eV": 167, "eV_Å²": {"r²SCAN": 307.0, "ZBL": 353.0}}, "Kr on Fe": {"energy_in_the_laboratory_eV": 250, "eV_Å²": {"r²SCAN": 461.0, "ZBL": 529.0}}}}, {"energy_eV": 300, "area_Å²": {"r²SCAN": 2.38, "LDA": 2.36, "PBE0": 2.38, "ωB97M-V": 2.38, "Hartree–Fock": 2.42, "MP2": 2.36, "CCSD(T)": 2.38, "ZBL": 2.61, "Kr–C": 2.6, "Molière": 3.04}, "formulas'_errors_in_%_of_r²SCAN's_area": {"ZBL": 9.7, "Kr–C": 9.3, "Molière": 27.8}, "nuclear_stopping": {"Fe on Kr": {"energy_in_the_laboratory_eV": 500, "eV_Å²": {"r²SCAN": 571.0, "ZBL": 626.0}}, "Kr on Fe": {"energy_in_the_laboratory_eV": 750, "eV_Å²": {"r²SCAN": 857.0, "ZBL": 940.0}}}}, {"energy_eV": 1000, "area_Å²": {"r²SCAN": 1.29, "LDA": 1.29, "PBE0": 1.29, "ωB97M-V": 1.29, "Hartree–Fock": 1.3, "MP2": 1.29, "CCSD(T)": 1.29, "ZBL": 1.35, "Kr–C": 1.35, "Molière": 1.6}, "formulas'_errors_in_%_of_r²SCAN's_area": {"ZBL": 4.3, "Kr–C": 4.3, "Molière": 23.7}, "nuclear_stopping": {"Fe on Kr": {"energy_in_the_laboratory_eV": 1666, "eV_Å²": {"r²SCAN": 1030.0, "ZBL": 1080.0}}, "Kr on Fe": {"energy_in_the_laboratory_eV": 2501, "eV_Å²": {"r²SCAN": 1550.0, "ZBL": 1620.0}}}}, {"energy_eV": 3000, "area_Å²": {"r²SCAN": 0.649, "LDA": 0.648, "PBE0": 0.649, "ωB97M-V": 0.65, "Hartree–Fock": 0.65, "MP2": 0.65, "CCSD(T)": 0.65, "ZBL": 0.669, "Kr–C": 0.672, "Molière": 0.768}, "formulas'_errors_in_%_of_r²SCAN's_area": {"ZBL": 3.1, "Kr–C": 3.5, "Molière": 18.2}, "nuclear_stopping": {"Fe on Kr": {"energy_in_the_laboratory_eV": 4999, "eV_Å²": {"r²SCAN": 1560.0, "ZBL": 1610.0}}, "Kr on Fe": {"energy_in_the_laboratory_eV": 7502, "eV_Å²": {"r²SCAN": 2340.0, "ZBL": 2410.0}}}}]}, "electronic_states": {"about": "In r²SCAN. The screening is the energy as a share of the bare nuclei's repulsion. The spin is the excess of electrons with one spin over those with the other, or 2S. Where S² is well over S(S + 1), the determinant mixes several spin states, and its spin needn't be the true ground state's. Other methods' spins are given where their lowest configuration's differs. A dipole is positive if the second atom's end is. The next configuration's energy is over the lowest's, and is given only where one that was run lies within 1 eV. It has to differ in its numbers of σ, π, δ or φ electrons, or of doubly filled orbitals.", "values": [{"distance_Å": 0.25, "screening": 0.179, "electrons": "26 σ, 24 π, 12 δ", "spin": 0, "S²": 0.0, "highest_filled_level_eV": -5.79, "dipole_D": 0.64, "starts_tried": 6}, {"distance_Å": 0.3, "screening": 0.142, "electrons": "26 σ, 24 π, 12 δ", "spin": 0, "S²": 0.0, "highest_filled_level_eV": -6.12, "dipole_D": 0.86, "starts_tried": 11}, {"distance_Å": 0.35, "screening": 0.111, "electrons": "28 σ, 24 π, 10 δ", "spin": 2, "S²": 2.01, "highest_filled_level_eV": -4.12, "dipole_D": 1.77, "spin_in_other_methods": {"Hartree–Fock": 4}, "next_configuration_eV": 0.45, "starts_tried": 23}, {"distance_Å": 0.4, "screening": 0.0867, "electrons": "27 σ, 25 π, 10 δ", "spin": 4, "S²": 6.0, "highest_filled_level_eV": -3.68, "dipole_D": 2.32, "spin_in_other_methods": {"LDA": 2, "ωB97M-V": 2, "CCSD(T)": 2}, "next_configuration_eV": 0.29, "starts_tried": 25}, {"distance_Å": 0.45, "screening": 0.0693, "electrons": "27 σ, 26 π, 9 δ", "spin": 4, "S²": 6.0, "highest_filled_level_eV": -4.47, "dipole_D": 3.65, "next_configuration_eV": 0.63, "starts_tried": 25}, {"distance_Å": 0.5, "screening": 0.0565, "electrons": "26 σ, 28 π, 8 δ", "spin": 0, "S²": 0.0, "highest_filled_level_eV": -3.9, "dipole_D": 4.48, "spin_in_other_methods": {"Hartree–Fock": 2}, "next_configuration_eV": 0.23, "starts_tried": 16}, {"distance_Å": 0.6, "screening": 0.0382, "electrons": "26 σ, 28 π, 8 δ", "spin": 0, "S²": 0.0, "highest_filled_level_eV": -5.91, "dipole_D": 2.65, "starts_tried": 8}, {"distance_Å": 0.7, "screening": 0.0262, "electrons": "26 σ, 28 π, 8 δ", "spin": 0, "S²": 0.0, "highest_filled_level_eV": -5.19, "dipole_D": 2.08, "starts_tried": 6}, {"distance_Å": 0.8, "screening": 0.0179, "electrons": "26 σ, 28 π, 8 δ", "spin": 0, "S²": 0.0, "highest_filled_level_eV": -5.68, "dipole_D": 0.42, "starts_tried": 7}, {"distance_Å": 0.9, "screening": 0.012, "electrons": "26 σ, 28 π, 8 δ", "spin": 0, "S²": 0.0, "highest_filled_level_eV": -5.72, "dipole_D": -0.2, "starts_tried": 10}, {"distance_Å": 1.0, "screening": 0.00838, "electrons": "27 σ, 27 π, 8 δ", "spin": 2, "S²": 2.01, "highest_filled_level_eV": -4.85, "dipole_D": 0.12, "spin_in_other_methods": {"MP2": 0}, "next_configuration_eV": 0.26, "starts_tried": 17}, {"distance_Å": 1.1, "screening": 0.00587, "electrons": "28 σ, 26 π, 8 δ", "spin": 2, "S²": 2.01, "highest_filled_level_eV": -4.98, "dipole_D": -0.48, "next_configuration_eV": 0.63, "starts_tried": 16}, {"distance_Å": 1.2, "screening": 0.00418, "electrons": "28 σ, 26 π, 8 δ", "spin": 2, "S²": 2.01, "highest_filled_level_eV": -3.94, "dipole_D": -0.8, "next_configuration_eV": 0.04, "starts_tried": 19}, {"distance_Å": 1.3, "screening": 0.00297, "electrons": "28 σ, 27 π, 7 δ", "spin": 2, "S²": 2.01, "highest_filled_level_eV": -4.0, "dipole_D": -1.07, "spin_in_other_methods": {"Hartree–Fock": 4}, "next_configuration_eV": 0.35, "starts_tried": 20}, {"distance_Å": 1.4, "screening": 0.00212, "electrons": "28 σ, 27 π, 7 δ", "spin": 2, "S²": 2.01, "highest_filled_level_eV": -3.68, "dipole_D": -0.92, "spin_in_other_methods": {"Hartree–Fock": 4}, "next_configuration_eV": 0.7, "starts_tried": 22}, {"distance_Å": 1.5, "screening": 0.00151, "electrons": "28 σ, 27 π, 7 δ", "spin": 2, "S²": 2.01, "highest_filled_level_eV": -3.43, "dipole_D": -0.66, "spin_in_other_methods": {"Hartree–Fock": 4}, "next_configuration_eV": 0.51, "starts_tried": 23}, {"distance_Å": 1.6, "screening": 0.00108, "electrons": "28 σ, 27 π, 7 δ", "spin": 2, "S²": 2.02, "highest_filled_level_eV": -3.24, "dipole_D": -0.33, "spin_in_other_methods": {"Hartree–Fock": 4}, "next_configuration_eV": 0.37, "starts_tried": 24}, {"distance_Å": 1.8, "screening": 0.000551, "electrons": "29 σ, 26 π, 7 δ", "spin": 4, "S²": 6.02, "highest_filled_level_eV": -3.56, "dipole_D": 3.81, "spin_in_other_methods": {"LDA": 2, "MP2": 2}, "next_configuration_eV": 0.21, "starts_tried": 25}, {"distance_Å": 2.0, "screening": 0.000267, "electrons": "29 σ, 26 π, 7 δ", "spin": 4, "S²": 6.02, "highest_filled_level_eV": -3.82, "dipole_D": 3.67, "next_configuration_eV": 0.16, "starts_tried": 21}, {"distance_Å": 2.2, "screening": 0.000131, "electrons": "29 σ, 26 π, 7 δ", "spin": 4, "S²": 6.02, "highest_filled_level_eV": -3.77, "dipole_D": 3.4, "next_configuration_eV": 0.14, "starts_tried": 20}, {"distance_Å": 2.4, "screening": 6.74e-05, "electrons": "29 σ, 26 π, 7 δ", "spin": 4, "S²": 6.02, "highest_filled_level_eV": -3.76, "dipole_D": 3.01, "next_configuration_eV": 0.13, "starts_tried": 26}, {"distance_Å": 2.6, "screening": 3.61e-05, "electrons": "29 σ, 26 π, 7 δ", "spin": 4, "S²": 6.02, "highest_filled_level_eV": -3.86, "dipole_D": 2.54, "next_configuration_eV": 0.13, "starts_tried": 26}, {"distance_Å": 2.8, "screening": 1.96e-05, "electrons": "29 σ, 26 π, 7 δ", "spin": 4, "S²": 6.02, "highest_filled_level_eV": -3.97, "dipole_D": 2.05, "next_configuration_eV": 0.13, "starts_tried": 26}, {"distance_Å": 3.0, "screening": 1.03e-05, "electrons": "29 σ, 26 π, 7 δ", "spin": 4, "S²": 6.02, "highest_filled_level_eV": -4.1, "dipole_D": 1.59, "next_configuration_eV": 0.13, "starts_tried": 27}]}, "convergence_with_the_basis": [{"distance_Å": 0.4, "r²SCAN_eV": {"double_zeta": 2957.6, "triple_zeta": 2922.8, "quadruple_zeta": 2920.7}, "triple_over_quadruple_in_%": 0.1}, {"distance_Å": 0.8, "r²SCAN_eV": {"double_zeta": 303.8, "triple_zeta": 300.9, "quadruple_zeta": 300.4}, "triple_over_quadruple_in_%": 0.2}, {"distance_Å": 1.3, "r²SCAN_eV": {"double_zeta": 31.17, "triple_zeta": 30.83, "quadruple_zeta": 30.71}, "triple_over_quadruple_in_%": 0.4}, {"distance_Å": 1.8, "r²SCAN_eV": {"double_zeta": 4.158, "triple_zeta": 4.123, "quadruple_zeta": 4.097}, "triple_over_quadruple_in_%": 0.7}], "against_VASP": {"about": "How close VASP's PAW files can come. These are other runs than those above: r²SCAN without spin and with Fermi smearing of 0.3 eV, for the pair and its atoms, so that both codes treat spin and occupations alike. The values are free energies. VASP had its PBE-made files, a cubic box of 11 Å and the stated cutoff. Its error is against PySCF with all electrons, and includes those of its frozen cores, its overlapping spheres, its cutoff and its box, and that of PySCF's basis. The box's reached 3.5% in tests with Cs, at 3 eV. VASP's error is given as a percentage only where the all-electron repulsion is over 3 eV. A null is a run that didn't converge or finish, as VASP's may not where its spheres overlap far.", "values": [{"distance_Å": 0.9, "all_electrons_eV": 177.3, "VASP_eV": {"Fe and Kr at 400 eV": 143.0, "Fe_pv and Kr at 400 eV": 189.4, "Fe_sv_GW and Kr_GW at 900 eV": 130.8}, "error_in_%": {"Fe and Kr at 400 eV": -19.4, "Fe_pv and Kr at 400 eV": 6.8, "Fe_sv_GW and Kr_GW at 900 eV": -26.3}}, {"distance_Å": 1.0, "all_electrons_eV": 109.9, "VASP_eV": {"Fe and Kr at 400 eV": 101.6, "Fe_pv and Kr at 400 eV": 126.3, "Fe_sv_GW and Kr_GW at 900 eV": 82.26}, "error_in_%": {"Fe and Kr at 400 eV": -7.5, "Fe_pv and Kr at 400 eV": 14.9, "Fe_sv_GW and Kr_GW at 900 eV": -25.2}}, {"distance_Å": 1.1, "all_electrons_eV": 69.23, "VASP_eV": {"Fe and Kr at 400 eV": 70.74, "Fe_pv and Kr at 400 eV": 83.06, "Fe_sv_GW and Kr_GW at 900 eV": 54.46}, "error_in_%": {"Fe and Kr at 400 eV": 2.2, "Fe_pv and Kr at 400 eV": 20.0, "Fe_sv_GW and Kr_GW at 900 eV": -21.3}}, {"distance_Å": 1.2, "all_electrons_eV": 44.12, "VASP_eV": {"Fe and Kr at 400 eV": 47.72, "Fe_pv and Kr at 400 eV": 53.52, "Fe_sv_GW and Kr_GW at 900 eV": 37.5}, "error_in_%": {"Fe and Kr at 400 eV": 8.2, "Fe_pv and Kr at 400 eV": 21.3, "Fe_sv_GW and Kr_GW at 900 eV": -15.0}}, {"distance_Å": 1.3, "all_electrons_eV": 28.25, "VASP_eV": {"Fe and Kr at 400 eV": 31.28, "Fe_pv and Kr at 400 eV": 33.7, "Fe_sv_GW and Kr_GW at 900 eV": 26.13}, "error_in_%": {"Fe and Kr at 400 eV": 10.8, "Fe_pv and Kr at 400 eV": 19.3, "Fe_sv_GW and Kr_GW at 900 eV": -7.5}}, {"distance_Å": 1.4, "all_electrons_eV": 17.97, "VASP_eV": {"Fe and Kr at 400 eV": 19.98, "Fe_pv and Kr at 400 eV": 20.75, "Fe_sv_GW and Kr_GW at 900 eV": 17.81}, "error_in_%": {"Fe and Kr at 400 eV": 11.2, "Fe_pv and Kr at 400 eV": 15.5, "Fe_sv_GW and Kr_GW at 900 eV": -0.9}}, {"distance_Å": 1.5, "all_electrons_eV": 11.27, "VASP_eV": {"Fe and Kr at 400 eV": 12.47, "Fe_pv and Kr at 400 eV": 12.58, "Fe_sv_GW and Kr_GW at 900 eV": 11.64}, "error_in_%": {"Fe and Kr at 400 eV": 10.7, "Fe_pv and Kr at 400 eV": 11.6, "Fe_sv_GW and Kr_GW at 900 eV": 3.3}}, {"distance_Å": 1.6, "all_electrons_eV": 6.923, "VASP_eV": {"Fe and Kr at 400 eV": 7.617, "Fe_pv and Kr at 400 eV": 7.535, "Fe_sv_GW and Kr_GW at 900 eV": 7.245}, "error_in_%": {"Fe and Kr at 400 eV": 10.0, "Fe_pv and Kr at 400 eV": 8.8, "Fe_sv_GW and Kr_GW at 900 eV": 4.7}}, {"distance_Å": 1.8, "all_electrons_eV": 2.389, "VASP_eV": {"Fe and Kr at 400 eV": 2.618, "Fe_pv and Kr at 400 eV": 2.57, "Fe_sv_GW and Kr_GW at 900 eV": 2.442}}, {"distance_Å": 2.0, "all_electrons_eV": 0.679, "VASP_eV": {"Fe and Kr at 400 eV": 0.75, "Fe_pv and Kr at 400 eV": 0.741, "Fe_sv_GW and Kr_GW at 900 eV": 0.672}}, {"distance_Å": 2.2, "all_electrons_eV": 0.121, "VASP_eV": {"Fe and Kr at 400 eV": 0.144, "Fe_pv and Kr at 400 eV": 0.147, "Fe_sv_GW and Kr_GW at 900 eV": 0.109}}]}, "notes_on_the_results": {"doubts": ["At 1.5, 2, 2.2, 2.4 Å a coupled-cluster amplitude is over 0.25, so one determinant describes the pair poorly, and MP2 and CCSD(T) are less sure there.", "At 1.4, 1.5 Å MP2 is over 1.5 eV and over 10% from CCSD(T), so its second order isn't enough there."]}, "run_times": ["a free atom's levels in PySCF, in r²SCAN and then Hartree–Fock, to choose its frozen core, 2 runs (1 atoms): 3 to 9 s each on 16 vCPUs (AMD EPYC, Intel Xeon).", "all-electron runs of a free atom in PySCF: a search of its configurations in r²SCAN, and then LDA, PBE0, ωB97M-V, Hartree–Fock, MP2 and CCSD(T), 2 runs (1 atoms): 10 to 110 s each on 16 vCPUs (AMD EPYC, Intel Xeon).", "all-electron runs of the pair at each distance in PySCF: a search of its configurations in r²SCAN, and then LDA, PBE0, ωB97M-V, Hartree–Fock, MP2 and CCSD(T) (2 atoms): 6,008 s on 32 vCPUs (Intel Xeon).", "a search of the pair's configurations, in all-electron Hartree–Fock in PySCF (2 atoms): 2,097 s on 16 vCPUs (AMD EPYC).", "all-electron runs of a free atom in PySCF, from each high-spin filling of its s and d orbitals: r²SCAN, LDA, PBE0, ωB97M-V, Hartree–Fock, MP2 and CCSD(T) (1 atoms): 98 s on 16 vCPUs (AMD EPYC).", "all-electron r²SCAN single points without spin in PySCF, of the pair and its atoms (2 atoms): 102 s on 16 vCPUs (AMD EPYC)."]}